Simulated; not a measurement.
{"formula": "Y2RuGe2", "space_group": "C2/m", "property": "orbital make-up of the electronic states", "method": {"name": "r²SCAN, with Löwdin's projections of the states", "program": "our DFT code", "known_error": "In our tests on 61 crystals, our DFT code and VASP agreed within 0.05 eV on a centre and 1 point on a share nine times in ten, but another choice of orbitals often changes a share by 10 to 60% of itself, and typically moves a centre by 0.1 eV, or by 0.3 for an early metal's d and 0.7 for a metal's p."}, "notes": ["Our DFT code projects the states on free atoms' orbitals, made orthogonal by Löwdin's method, and our own script averages over energy, so counts and shares are approximate.", "A shell's centre is the mean energy of the middle 80% of its filled states, over all its element's atoms, and its marks are the means around their 10% and 90% points. Its count includes its share of the bonds, so a formally empty shell has one too.", "Energies are from the Fermi level, and states are counted down to −12 eV, or −17 for Y 4d, Ge 4s and Ge 4p. A shell may have gaps between its marks, so its centre is a mean and needn't be a level. Weight in a distant band can pull a mark far out, and the centre too.", "Densities of states are of both spins, and are converged to about 5%, except beside narrow peaks and in dips. Those at the Fermi level are averaged over about 0.1 eV, so beside a steep edge they take in its tail.", "The rest of the states lies in shells that aren't named, such as most elements' outer s, or in no orbital, as between the atoms. Most metals' empty p shells aren't projected on, so their neighbours' counts and shares take in part of that weight.", "The d shell of Y is wide enough to take in part of the neighbours' states, so its weight in the filled states and at the Fermi level can be too high."], "caution": "The crystal's structure or ground state is in some doubt; see the notes after the results.", "values": {"filled_shells": {"Y 4d": {"electrons_per_atom": 2.0, "centre_eV": -2.31, "lower_mark_eV": -7.2, "upper_mark_eV": -0.4}, "Ru 4d": {"electrons_per_atom": 7.5, "centre_eV": -2.29, "lower_mark_eV": -4.3, "upper_mark_eV": -0.8}, "Ge 4s": {"electrons_per_atom": 1.3, "centre_eV": -9.0, "lower_mark_eV": -10.2, "upper_mark_eV": -5.7}, "Ge 4p": {"electrons_per_atom": 2.9, "centre_eV": -3.0, "lower_mark_eV": -5.1, "upper_mark_eV": -1.1}}, "states_at_the_fermi_level_per_eV_per_atom": 0.5, "mean_states_per_eV_per_atom_in_ranges_from_the_fermi_level": {"−1.5 to 0 eV": 0.69, "−0.3 to 0 eV": 0.39, "0 to 0.3 eV": 0.6, "0 to 1.5 eV": 0.55}, "shares_at_the_fermi_level_percent": {"Y 4d": 53, "Ru 4d": 24, "Ge 4p": 16, "Ge 4s": 1, "the rest": 6}, "states_at_the_fermi_level_per_eV_per_atom_of_its_element": {"Y 4d": 0.65, "Ru 4d": 0.6, "Ge 4s": 0.016, "Ge 4p": 0.2}}, "structure": {"cell": {"a": 10.766, "b": 4.279, "c": 10.181, "beta": 118.37}, "sites": [["Y", "4i", 0.0005, 0, 0.1727], ["Y", "4i", 0.1841, 0, 0.6111], ["Ru", "4i", 0.2707, 0, 0.1278], ["Ge", "4i", 0.3532, 0, 0.9353], ["Ge", "4i", 0.4893, 0, 0.6247]], "relaxed_in": "r²SCAN", "starting_structure": "a calculated one from the Materials Project"}, "ground_state": {"method": "r²SCAN", "program": "our DFT code", "energy_above_hull_meV_per_atom": 1, "magnetic_order": "ferromagnetic", "kind_of_order_is_decided_in_this_method": false}, "notes_on_the_results": {"notes": ["Within 1.5 eV of the Fermi level the density of states, per eV and atom and averaged over about 0.1 eV, is highest (0.95) at −1.25 eV. Within 1.5 eV of the Fermi level it is lowest (0.36) at −0.25 eV.", "The remaining notes are on the crystal's structure and ground state.", "The magnetic order is undecided, since the lowest states are too close to rank with confidence. DFT often gives a metal weak moments that the real one lacks, so this one's may not be real."]}, "run_times": {"this_property": ["Our DFT code, r²SCAN single point with density of states (10 atoms, 9×9×9 k-mesh, 17×17×17 k-mesh for the density of states, spin-polarised): 4.2 min on 16 vCPUs (AMD EPYC)."]}}